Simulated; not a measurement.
{"property": "binding energies and charge levels of a defect pair", "host": "4H-SiC", "formula": "SiC", "space_group": "P6_3mc", "defect": "Ge on a site of Si next to Sc on a site of Si", "symbol": "Ge_Si–Sc_Si", "method": "The defects' values and the gaps are calculated by DFT, and not measured. The main ones are the hybrid HSE06's, with r²SCAN's beside them where those were obtained. The program is the DFT code, a plane-wave PAW code, at 420 eV, with one mean-value k-point in each supercell. In every functional the cell is held at r²SCAN's lattice, and the host's sites and the distances between them are r²SCAN's. At each charge r²SCAN relaxed many starts in the small cell (sites, bonds made or broken, spins and random moves), and the best of those in the main cell. HSE06 then relaxed the best few at the charges that might be stable, with further starts where a carrier might settle on one atom. In the main cell the lowest states' energies add r²SCAN's change from that k-point to a 2×2×2 mesh. Charged cells have Kumagai and Oba's correction (Phys. Rev. B 89, 195205), by our own code, with the static permittivity. Band edges are the perfect crystal's in the same functional, a hybrid's from a coarse mesh plus r²SCAN's change to a fine one, and they aren't shifted to the measured gap. As a check of the size, r²SCAN's lowest structures were relaxed again in the large cell. There is no spin–orbit coupling, dispersion term or vibrational energy. Each run's spin is collinear and fixed. Open shells with no net spin were tried only on dangling bonds in a covalent crystal, or where some moments had turned over by themselves. Holes on separate anions were mostly tried only with parallel spins, so their net spin is undecided.", "known_error": "Against 60 measured levels of pairs, most of them in Si and none a deep one in an oxide, this method's HSE06 missed by 0.09 eV on average and by at most 0.42, so close levels or spins may be in the wrong order, and 14 of the 60 came out metastable or at or beyond a band's edge. Against 18 measured binding energies HSE06 missed by 0.21 eV on average and by at most 0.74, nearly always binding too strongly. Other functionals' values weren't checked against measurements. Levels in wide-gap oxides and nitrides are probably less sure, since they move with the share of exact exchange. The large cell moved about 95% of r²SCAN's levels and bindings by 0.09 eV or less, though it tends to move a layered host's further. Searching 61 defects again, with three times the random moves, found a lower state in HSE06 for 5 of them, by 0.2 to 0.5 eV, and at 7 of 183 stable charges.", "definitions": "The two parts are nearest neighbours of their kinds of site, and an interstitial lies beside its partner or on an atom beside it. A binding energy is the separate parts' energy less the pair's, so it's positive where they attract. At a fixed charge the parts share it in the cheapest way that their counted states allow, which may leave a hole (h⁺) or an electron (e⁻) to the crystal. At a given Fermi level each has its own stable charge, and electrons come and go at that level. A neutral defect is the lowest of its neutral state and its charged ones with their carriers given to the crystal, at the band's edge or self-trapped. Each charge has the lowest sites, shape and spin that were found for it, so a level may join states on unlike sites. Levels are thermodynamic. Stable charges, structures and unlabelled values are HSE06's. A level at or just beyond an edge is of a localised state, and may lie inside the real gap, above all where HSE06's is too narrow. Another functional's values are for the same charges, from its own valence band, and may lie outside its own gap. They're left out where no such state was obtained in it, or its lowest isn't counted. A state isn't counted if a carrier has over 30% of its weight spread on the far half of the atoms, so shallow, hydrogen-like levels are missing, and such a donor or acceptor shows as charged across the gap. Nor is one in which the host breaks down at an extreme charge, by joining its anions with more holes than the parts bring or by further atoms leaving their sites, though most that have a milder charge's shape do count, as do most pairs with v_O at +2. Such states weren't searched in full. A state's energy is its cell's less the perfect cell's, with its electrons exchanged at the valence band's top and no reservoir for its atoms. Its nearest atoms are in Å from its middle. An atom's moment is the spin in its share of the cell, which can be a neighbour's dangling bond's. A small v is a vacancy.", "notes_with_values_in_HSE06_unless_they_name_another_method": ["Some of these results are doubtful; see the notes after them."], "band_gap_eV": {"HSE06": 3.14, "r2SCAN": 2.6}, "binding_energies": {"at_fixed_charge": [{"reaction": "Ge_Si(0) + Sc_Si(0) → Ge_Si–Sc_Si(0)", "binding_eV": {"HSE06": -0.05, "r2SCAN": -0.06, "r2SCAN_in_the_large_cell": -0.03}}, {"reaction": "Ge_Si(0) + Sc_Si(-1) → Ge_Si–Sc_Si(-1)", "binding_eV": {"HSE06": -0.07, "r2SCAN": -0.07, "r2SCAN_in_the_large_cell": -0.06}}], "by_fermi_level_in_HSE06": [{"fermi_level": "the valence band's top", "reaction": "Ge_Si(0) + Sc_Si(0) → Ge_Si–Sc_Si(0)", "binding_eV": {"HSE06": -0.05}}, {"fermi_level": "mid-gap", "reaction": "Ge_Si(0) + Sc_Si(-1) → Ge_Si–Sc_Si(-1)", "binding_eV": {"HSE06": -0.07}}, {"fermi_level": "the conduction band's bottom", "reaction": "Ge_Si(0) + Sc_Si(-1) → Ge_Si–Sc_Si(-1)", "binding_eV": {"HSE06": -0.07}}], "between_neutral_defects_in_HSE06": {"binding_eV": {"HSE06": -0.05}, "with_their_carriers_in_the_crystal": []}, "further_apart_in_r2SCAN": {"charge": -1, "about": "Some pairings beyond nearest neighbours, on the nearest pair's kinds of site, each relaxed once at its spin, with no search. A negative energy means that it's bound more strongly.", "pairings": [{"sites_apart_Å": 4.36, "energy_above_the_nearest_pair_eV": {"r2SCAN": -0.08}}, {"sites_apart_Å": 4.36, "energy_above_the_nearest_pair_eV": {"r2SCAN": -0.07}}]}}, "stable_charges_in_HSE06": [0, -1], "charge_transition_levels": [{"transition": "(0/-1)", "above_valence_band_eV": {"HSE06": 0.48, "r2SCAN": 0.23, "r2SCAN_in_the_large_cell": 0.23}, "below_conduction_band_in_HSE06_eV": 2.66}], "levels_at_or_just_beyond_an_edge_in_HSE06": [{"transition": "(+1/0)", "above_valence_band_eV": {"HSE06": -0.01, "r2SCAN": -0.19}, "below_conduction_band_in_HSE06_eV": 3.15}], "parts_alone": {"Ge_Si": {"stable_charges_in_HSE06": [0], "charge_transition_levels": []}, "Sc_Si": {"stable_charges_in_HSE06": [0, -1], "charge_transition_levels": [{"transition": "(0/-1)", "above_valence_band_eV": {"HSE06": 0.47, "r2SCAN": 0.23, "r2SCAN_in_the_large_cell": 0.2}, "below_conduction_band_in_HSE06_eV": 2.67}], "levels_at_or_just_beyond_an_edge_in_HSE06": [{"transition": "(+1/0)", "above_valence_band_eV": {"HSE06": -0.04, "r2SCAN": -0.22}, "below_conduction_band_in_HSE06_eV": 3.18}]}}, "states": [{"method": "HSE06, with r²SCAN's change to the finer mesh in its energy", "charge": 1, "stable_for_fermi_levels_eV": null, "net_spin_μB": 2, "structure": "One Ge lies on a 4-fold site of Si, with 4 C at 1.94 to 1.97 Å. One Sc lies on a 4-fold site of Si, with 5 C at 2.09 to 2.86 Å. Those two atoms are 3.26 Å apart. Its largest moments, in μB, are 0.52 on C, 0.47 on C, 0.21 on Sc and 0.12 on C.", "energy_eV": {"HSE06": -5154.79}, "of_which_Kumagai_Oba_correction_eV": 0.249}, {"method": "HSE06, with r²SCAN's change to the finer mesh in its energy", "charge": 0, "stable_for_fermi_levels_eV": [0.0, 0.48], "net_spin_μB": 1, "structure": "One Ge lies on a 4-fold site of Si, with 4 C at 1.93 to 1.97 Å. One Sc lies on a 4-fold site of Si, with 5 C at 2.09 to 2.92 Å. Those two atoms are 3.25 Å apart. Its largest moments, in μB, are 0.56 on C and 0.10 on Sc.", "energy_eV": {"HSE06": -5154.798}, "of_which_Kumagai_Oba_correction_eV": 0, "nearest_atoms": ["Ge 0.80 0.46 1.34", "Sc -0.80 -0.46 -1.34", "C -0.81 -0.47 0.80", "C 2.40 -0.46 0.69", "C 0.81 2.31 0.68", "C 0.81 0.46 3.31", "C 0.99 -1.41 -1.87", "C -0.73 1.57 -1.87", "C -2.60 -1.50 -1.91"], "next_state_found": {"method": "HSE06, with r²SCAN's change to the finer mesh in its energy", "higher_by_eV": {"HSE06": 0.04}, "net_spin_μB": 1, "structure": "One Sc lies on a 4-fold site of Si, with 4 C at 2.10 to 2.15 Å. One Ge lies on a 4-fold site of Si, with 4 C at 1.93 to 1.95 Å. Those two atoms are 3.09 Å apart. Its largest moments, in μB, are 0.53 on C and 0.10 on Sc."}}, {"method": "HSE06, with r²SCAN's change to the finer mesh in its energy", "charge": -1, "stable_for_fermi_levels_eV": [0.48, 3.14], "net_spin_μB": 0, "structure": "One Ge lies on a 4-fold site of Si, with 4 C at 1.92 to 1.97 Å. One Sc lies on a 4-fold site of Si, with 4 C at 2.10 to 2.13 Å. Those two atoms are 3.18 Å apart.", "energy_eV": {"HSE06": -5154.318}, "of_which_Kumagai_Oba_correction_eV": 0.053, "nearest_atoms": ["Ge 0.77 0.44 1.32", "Sc -0.77 -0.44 -1.32", "C -0.83 -0.48 0.82", "C 2.37 -0.47 0.65", "C 0.77 2.29 0.65", "C 0.78 0.45 3.28", "C 0.98 -1.44 -1.92", "C -0.76 1.57 -1.92", "C -2.52 -1.45 -1.92"], "next_state_found": {"method": "HSE06, with r²SCAN's change to the finer mesh in its energy", "higher_by_eV": {"HSE06": 0.06}, "net_spin_μB": 0, "structure": "One Ge lies on a 4-fold site of Si, with 4 C at 1.90 to 1.96 Å. One Sc lies on a 4-fold site of Si, with 4 C at 2.10 to 2.14 Å. Those two atoms are 3.12 Å apart."}}], "search": {"charges_tried": [-3, -2, -1, 0, 1, 2, 3, 4, 5], "r2SCAN_relaxations_in_the_small_cell": 466, "r2SCAN_relaxations_in_the_main_cell": 29, "HSE06_relaxations": 10}, "host_crystal": {"lattice": "relaxed in r²SCAN", "primitive_cell_Å": ["3.0775 0.0000 0.0000", "-1.5388 2.6652 0.0000", "0.0000 0.0000 10.0765"], "atoms_Å": ["Si 0.0000 0.0000 10.0762", "Si 0.0000 0.0000 5.0380", "Si 0.0000 1.7768 2.5194", "Si 1.5388 0.8884 7.5577", "C 0.0000 0.0000 1.8885", "C 0.0000 0.0000 6.9268", "C 0.0000 1.7768 4.4143", "C 1.5388 0.8884 9.4526"], "static_permittivity_in_r2SCAN_xx_yy_zz": [9.7, 9.7, 10.4], "supercells": {"small": {"atoms": 96, "nearest_image_Å": 10.7}, "main": {"atoms": 160, "nearest_image_Å": 12.3, "matrix": [[0, 4, 0], [2, -1, -1], [-5, -2, 0]], "k_point": [0.188, 0.145, 0.25]}, "large": {"atoms": 320, "nearest_image_Å": 15.9}}}, "notes_on_the_results": {"notes_with_values_in_HSE06_unless_they_name_another_method": ["Ge_Si–Sc_Si(+1) has another spin within 0.1 eV, so its spin is undecided.", "Sc_Si(+1) has another spin within 0.1 eV, so its spin is undecided."]}, "run_times": ["search of many r²SCAN relaxations, four at a time, in the small cell, 12 runs (96 atoms): 622 to 1,257 s each on 16 vCPUs (AMD EPYC).", "r²SCAN relaxation, in the main cell, 33 runs: 28 to 127 s each on 8 vCPUs (AMD EPYC).", "HSE06 band edges, in the primitive cell (8 atoms): 8 s on 32 vCPUs (AMD EPYC).", "r²SCAN band edges, in the primitive cell, 2 runs (8 atoms): 6 to 10 s each on 32 vCPUs (AMD EPYC).", "HSE06 relaxation, in the main cell, 11 runs: 5 to 11 s each on one H100.", "r²SCAN single point, in the main cell on 2×2×2 k-points, 23 runs: 29 to 90 s each on 16 vCPUs (AMD EPYC).", "r²SCAN single point, in the main cell, 8 runs: 23 to 54 s each on 8 vCPUs (AMD EPYC).", "r²SCAN relaxation, in the large cell: 31 s on 32 vCPUs (AMD EPYC).", "r²SCAN relaxation, in the large cell, 3 runs: 5 to 11 s each on one H100."]}